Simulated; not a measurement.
{"formula": "Si2ON2", "space_group": "Cmc2_1", "property": "point defect", "of": {"defect": "interstitial Ti"}, "method": {"name": "HSE06 supercell at one k-point, with the atoms relaxed from where r²SCAN left them after a search in PBEsol, and corrected for its size, with r²SCAN's changes of energy in a larger supercell of 160 atoms", "program": "VASP 6.6.1, with our DFT code for the band gap and the permittivities, and pydefect 0.10.1 for the correction", "known_error": "Twelve levels of V to Ni in five semiconductors, none an oxide or halide, lay 0.2 eV too near the valence band on average and up to 0.75; those tests had no larger supercell and no relaxation in the hybrid. This method failed a later check on impurities of many sorts, though it would have passed without the cases in Ge. It missed 11 of 52 measured levels, and we allowed at most a fifth. With each missed one put at a band edge, it was off by 17% of the gap on average, and a guess of mid-gap by 24%. That leaves out 54 more, which it hadn't settled or hadn't been run for. Of the 33 in hosts other than Ge it missed 2, and was off by 9%, against that guess's 24%."}, "notes": ["Charges from +4 to −4 were calculated, in a supercell of 80 atoms whose images lie 10.5 Å apart. There, at one mean-value k-point, away from Γ, VASP relaxed 55 defect structures with PBEsol, and then, with r²SCAN, the best at each charge that the defect held. A relaxation stops, often at its first step in the second functional, once it is predicted to gain under 4 meV more in the first or 8 meV in the second, and that gain is counted. One that runs out of steps may have up to 50 meV left. The size correction (after Kumagai and Oba) uses a static permittivity of 5.3 to 6.4 by axis.", "Where Ti has a partly filled d or f shell, its levels are less sure, since its starting structures and spins come from semilocal functionals, and a hybrid too can misplace such a shell.", "Each charge's spin was chosen at a k-point that splits degenerate levels, and in PBEsol unless another came close there, so a higher one may be the true one. Only its likeliest places were calculated, so a lower one may have been missed. Only the nearest neighbours are listed, so longer bonds may be left out.", "The remaining notes are on the crystal's structure and ground state.", "The gap in r²SCAN is typically 20 to 30% too narrow, by our tests."], "caution": "Some of these results are doubtful; see the notes after them.", "values": {"host_band_gap_eV": 6.59, "stable_charges": null, "transition_levels": [{"charges": "+3/+2", "above_valence_band_eV": 0.68, "below_conduction_band_eV": 5.91}, {"charges": "+2/+1", "above_valence_band_eV": 3.72, "below_conduction_band_eV": 2.87}, {"charges": "+1/0", "above_valence_band_eV": 4.77, "below_conduction_band_eV": 1.82}, {"charges": "0/-1", "above_valence_band_eV": 5.12, "below_conduction_band_eV": 1.47}, {"charges": "-1/-3", "above_valence_band_eV": null, "below_conduction_band_eV": null}], "capture_of_a_carrier": {"charge_before": 1, "captures": "hole", "zero_phonon_line_eV": 3.72, "relaxation_energy_eV": 0.8, "mean_phonon_energy_meV": 81, "huang_rhys_factor": 9.9, "classical_barrier_to_nonradiative_capture_eV": 2.65, "emission_peak_if_radiative_eV": 2.92, "emission_width_at_300_K_eV": 0.63}}, "structure": {"cell": {"a": 8.885, "b": 5.501, "c": 4.856}, "sites": [["Si", "8b", 0.1768, 0.1506, 0], ["O", "4a", 0, 0.2108, 0.0513], ["N", "8b", 0.2183, 0.1241, 0.6552]], "relaxed_in": "r²SCAN", "starting_structure": "a measured one from the Crystallography Open Database"}, "ground_state": {"method": "r²SCAN", "program": "our DFT code", "energy_above_hull_meV_per_atom": 0, "magnetic_order": "none"}, "notes_on_the_results": {"notes": ["VASP then relaxed the perfect cell and nine of the defect's structures in HSE06, on the same lattice. The perfect cell's atoms moved by up to 0.03 Å, which gained 0.02 eV, and the defect's structures were given the same moves beforehand. The valence-band top is the perfect cell's highest level, moved by r²SCAN's step from its k-point to the true top. The gap of 6.59 eV is HSE06's by our DFT code on r²SCAN's structure, less the 0.02 eV by which relaxing narrowed it at the cell's k-point.", "The study in r²SCAN has these doubts. The closed shell at a charge of −2 came out unstable beside a stable open one, from whose structure it wasn't started. So a lower form or spin of it may have been missed, and its energy and levels aren't settled. The hybrid started only from its structures, so a level beside a charge of −2 isn't settled here either.", "With r²SCAN, VASP also relaxed the states that are stable or nearly so in a larger supercell, of 160 atoms whose images lie 13.2 Å apart, and corrected them likewise. That changed their energies by 0.00 eV at +3, +0.02 eV at +2, +0.01 eV at +1, +0.09 eV at 0, +0.06 eV at −1, +0.16 eV at −2 and +0.19 eV at −3. HSE06 wasn't run in that cell, and its energies at those charges are given the same changes.", "As the Fermi level rises through the gap, the defect's charge seems to go from +3 to +2, then +1, then 0, then −1, then −3. (+3/+2) lies 0.68 eV above the valence-band top and 5.91 eV below the conduction-band bottom. (+2/+1) lies 3.72 eV above the valence-band top and 2.87 eV below the conduction-band bottom. (+1/0) lies 4.77 eV above the valence-band top and 1.82 eV below the conduction-band bottom. (0/−1) lies 5.12 eV above the valence-band top and 1.47 eV below the conduction-band bottom. (−1/−3) isn't settled, and came out 5.98 eV above the valence-band top and 0.61 eV below the conduction-band bottom. It takes more than one electron at once (negative U), and there the charge −2 lies 0.46 eV higher.", "Counting from the valence-band top, the study from r²SCAN's energies, in HSE06's gap of 6.61 eV on r²SCAN's structure, has (+3/+2) at 0.94 eV; (+2/+1) at 3.64 eV; (+1/0) at 4.75 eV; (0/−1) at 5.09 eV; (−1/−3) at 5.92 eV. Not all of that study's levels are settled.", "At a charge of +3, with one unpaired electron and 92% of the atoms' spin on one Ti, it has 3 O at 2.07 to 2.38 Å and 2 N at 2.28 Å. At a charge of +2, with two unpaired electrons and 96% of the atoms' spin on one Ti, it has 2 O at 2.18 Å and 4 N at 2.37 to 2.64 Å. At a charge of +1, with three unpaired electrons and 95% of the atoms' spin on one Ti, it has 2 O at 2.25 Å and 4 N at 2.41 to 2.70 Å. At a charge of 0, with two unpaired electrons and 96% of the atoms' spin on one Ti, it has 2 N at 2.20 Å, 2 O at 2.28 to 2.33 Å and 2 Si at 2.68 Å, and one O atom has moved 1.1 Å away from it. At a charge of −1, with three unpaired electrons and 89% of the atoms' spin on one Ti, it has 2 N at 2.22 Å, 2 O at 2.28 to 2.35 Å and 2 Si at 2.52 Å, and one O atom has moved 1.2 Å away from it.", "At a charge of −4 it can rearrange, but the best such structure that was found misses being stable by 0.39 eV where it comes nearest: it has 2 N at 2.24 Å and 4 Si at 2.32 to 2.61 Å, and 2 O atoms have moved 1.0 to 1.2 Å away from it.", "The defect's own relaxation in HSE06 gained 0.04 eV at +4, 0.01 eV at +3, 0.01 eV at +2, 0.01 eV at +1, 0.02 eV at 0, 0.02 eV at −1, 0.34 eV at −2, 0.03 eV at −3 and 0.03 eV at −4.", "At a charge of +1 the defect can capture a hole from the valence-band top, which frees 3.72 eV. The atoms then move, by 1.8 amu^½ Å in mass-weighted distance, and give 0.80 eV to phonons, so the emission peaks at 2.92 eV. Of that relaxation, 0.32 eV is the correction for the cell's size, mostly for the ions' polarisation beyond it. The motion and its forces are only those within the cell. By the forces that set off that motion, the phonons' mean energy is 81 meV, and so the Huang–Rhys factor is 9.9. That makes the band 0.60 eV wide at half its height in the cold, and 0.63 eV at 300 K. The two states' parabolas cross 2.7 eV up, which is the classical barrier to capture without light. Any error in HSE06's gap passes into these energies. Stiff modes rule the phonons' mean energy, so the Huang–Rhys factor is a lower bound. This isn't the light of a transition within Ti's own d or f shells, which wasn't calculated. In our one test, HSE06 put the emission of C in GaN 0.6 eV too low.", "HSE06 often makes so wide a gap too narrow, by a few tenths of an eV or, in the widest, by over 2 eV, so levels may lie further from one edge or both than is given, and one just inside the true gap may be missed.", "This defect has no settled list of stable charges in r²SCAN, HSE06 or DD-RSH-CAM, so the functionals aren't compared on those, or on whether it has donor or acceptor levels. Of the levels that can be compared, (+3/+2) differs most: r²SCAN, HSE06 and DD-RSH-CAM put it 14%, 10% and 16% of the way up their gaps, and differ by 6% of the gap. Levels that aren't settled in r²SCAN, HSE06 or DD-RSH-CAM are left out of this comparison, and the functionals may differ more on those. These results aren't independent: each hybrid starts from r²SCAN's structures and spins and tries no other charge, and r²SCAN takes HSE06's band edges."]}, "run_times": {"this_property": ["Our DFT code, r²SCAN single point (10 atoms, 72 k-points): 4 s on 4 vCPUs (AMD EPYC).", "Our DFT code, HSE06 single point with band energies (10 atoms, 60 k-points, bands at 2 k-points): 28 s on 16 vCPUs (AMD EPYC).", "Our DFT code, r²SCAN single point with band energies (10 atoms, 180 k-points, bands at 4 k-points): 5 s on 4 vCPUs (AMD EPYC).", "Our DFT code, r²SCAN DFPT Γ-point phonons, permittivity and Born charges with their ground state (10 atoms, 72 k-points, further k-points of its own for the field's response): 14 s on 16 vCPUs (AMD EPYC).", "pydefect, finite-size charge corrections, 71 runs: 1 to 4 s each on 4 vCPUs (AMD EPYC), summing to 2.8 min.", "Its runs, timed or not, include those on the perfect crystal, and the semilocal search for the defect's structures."]}}